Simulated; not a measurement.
{"material": "Si₀.₃₄₃₇₅Ge₀.₆₅₆₂₅/Si₀.₆₈₇₅Ge₀.₁₈₇₅Sn₀.₁₂₅ on Ge(110)", "family": "junctions of silicon, germanium and tin", "design": {"substrate": "Ge", "face": "110", "first": "Si0.34375Ge0.65625", "second": "Si0.6875Ge0.1875Sn0.125"}, "junction": "Si₀.₃₄₃₇₅Ge₀.₆₅₆₂₅/Si₀.₆₈₇₅Ge₀.₁₈₇₅Sn₀.₁₂₅ on Ge(110)", "substrate": "Ge", "face": "110", "method": "VASP. Each layer is strained to the substrate's lattice and relaxed in r²SCAN+rVV10. Its band edges are HSE06's, plus the shift that spin–orbit coupling gives the valence edge in r²SCAN. A superlattice of the two, relaxed in r²SCAN, lines them up. An alloy's conduction edge is the centre of its lowest unfolded valley. Its valence edge comes from the centre of its cell's three top levels, split again by the standard three-band formula, with its parents' calculated splitting under this strain and the cell's own strength of spin–orbit coupling.", "check_against_measurements": {"summary": "Against 19 measured junctions on (001), the barrier for holes missed by 0.10 eV on average, which passed narrowly. Most were measured by only one laboratory each, 17 have pure silicon as one side, and only three differ in tin, by up to 10%. The four barriers for electrons all join silicon to alloys with at most 35% germanium, so those in germanium-rich or tin alloys are unchecked, as are junctions of germanium with its tin alloys, the (110) face and the gaps.", "properties": {"barrier for holes": {"bar": "met", "least_change_taken_as_resolved": "0.2 eV"}, "barrier for electrons": {"bar": "missed, with only four measured junctions against the six needed, though those were 0.05 eV off on average", "least_change_taken_as_resolved": "0.2 eV"}}}, "limits": "The atoms are at rest and the interfaces abrupt. Each layer is taken as coherent and uniform, whether or not it could be grown so. This method's gaps are mostly too small, by up to about 0.3 eV in cubic III–V compounds, 0.5 in cubic II–VI ones and 0.9 in ZnO, so it can close a narrow gap that is really open. Against the centre of the top levels in cells of 256 atoms, in r²SCAN without spin–orbit coupling, an alloy's valence edge was mostly within 0.04 eV, but up to 0.12 too low in alloys of very unlike anions, whose highest, partly localised level lay up to 0.18 above it. The small cell also mixes the valleys, so the conduction edge can lie 0.3 eV above the cell's lowest level, and is then uncertain by about 0.1.", "definition": "A barrier is the step in energy that a carrier meets in passing from the first layer into the second, as the mean of the superlattice's two interfaces. For electrons it is the second layer's conduction edge less the first's, and for holes the first layer's valence edge less the second's.", "barriers_eV": {"HSE06": {"electrons": -0.192, "holes": 0.13}, "HSE06 with spin–orbit coupling": {"electrons": -0.192, "holes": 0.117}}, "alignment_as_calculated": "of type II, with electrons in the second layer and holes in the first, whose edges lie 0.71 eV apart, though its smaller barrier is near enough to zero for the method's error to change the type", "first_layer": {"material": "Si0.34375Ge0.65625", "cell": "one special quasirandom structure of 32 atoms", "unstrained_a_by_Vegards_law_A": 5.575, "mean_strain_in_plane_percent": 1.35, "strain_along_growth_axis_percent": -0.73, "mean_tensile_stress_in_plane_GPa": 2.7, "mean_bond_lengths_A": {"Ge–Ge": 2.457, "Si–Ge": 2.418, "Si–Si": 2.381}, "band_gap_eV": {"HSE06": 0.939, "HSE06 with spin–orbit coupling": 0.902}, "HSE06_valleys_above_conduction_edge_eV": {"Δ": [0.0, 0.0, 0.03], "L": [0.03, 0.0, 0.21, 0.22], "X": [0.13, 0.12, 0.07], "Γ": [0.69]}, "splitting_of_top_two_valence_bands_from_its_parents_under_this_strain_eV": 0.127, "small_cells_own_highest_level_above_the_valence_edge_eV": 0.017, "structure_before_relaxing": {"cell_A": [[7.99, 0.0, 0.0], [0.0, 11.3, 0.0], [0.0, 0.0, 7.821]], "symbols": ["Ge", "Ge", "Ge", "Si", "Ge", "Ge", "Ge", "Ge", "Si", "Ge", "Ge", "Ge", "Si", "Si", "Ge", "Ge", "Ge", "Ge", "Si", "Ge", "Ge", "Si", "Si", "Ge", "Si", "Si", "Si", "Ge", "Ge", "Ge", "Si", "Ge"], "positions_A": [[0.0, 0.0, 0.978], [0.0, 1.412, 2.933], [1.998, 2.825, 2.933], [1.998, 4.238, 0.978], [0.0, 0.0, 4.888], [0.0, 1.412, 6.844], [1.998, 2.825, 6.844], [1.998, 4.238, 4.888], [0.0, 5.65, 0.978], [0.0, 7.062, 2.933], [1.998, 8.475, 2.933], [1.998, 9.888, 0.978], [0.0, 5.65, 4.888], [0.0, 7.062, 6.844], [1.998, 8.475, 6.844], [1.998, 9.888, 4.888], [3.995, 0.0, 0.978], [3.995, 1.412, 2.933], [5.993, 2.825, 2.933], [5.993, 4.238, 0.978], [3.995, 0.0, 4.888], [3.995, 1.412, 6.844], [5.993, 2.825, 6.844], [5.993, 4.238, 4.888], [3.995, 5.65, 0.978], [3.995, 7.062, 2.933], [5.993, 8.475, 2.933], [5.993, 9.888, 0.978], [3.995, 5.65, 4.888], [3.995, 7.062, 6.844], [5.993, 8.475, 6.844], [5.993, 9.888, 4.888]]}, "structure_after_relaxing": {"cell_A": [[7.99, 0.0, 0.0], [0.0, 11.3, 0.0], [0.0, 0.0, 7.827]], "symbols": ["Ge", "Ge", "Ge", "Si", "Ge", "Ge", "Ge", "Ge", "Si", "Ge", "Ge", "Ge", "Si", "Si", "Ge", "Ge", "Ge", "Ge", "Si", "Ge", "Ge", "Si", "Si", "Ge", "Si", "Si", "Si", "Ge", "Ge", "Ge", "Si", "Ge"], "positions_A": [[-0.017, -0.015, 0.983], [-0.03, 1.449, 2.927], [1.988, 2.866, 2.905], [2.0, 4.305, 0.974], [-0.013, -0.009, 4.888], [-0.028, 1.446, 6.857], [2.025, 2.843, 6.879], [1.974, 4.286, 4.897], [0.01, 5.637, 0.951], [-0.027, 7.035, 2.931], [2.026, 8.435, 2.931], [1.999, 9.896, 0.974], [-0.016, 5.658, 4.921], [-0.028, 7.033, 6.854], [1.966, 8.429, 6.852], [2.003, 9.891, 4.895], [4.014, 0.011, 0.948], [4.023, 1.455, 2.932], [5.999, 2.845, 2.93], [5.988, 4.252, 0.975], [4.01, 0.016, 4.923], [4.024, 1.453, 6.853], [5.968, 2.822, 6.855], [6.017, 4.227, 4.897], [3.984, 5.644, 1.002], [4.022, 7.055, 2.905], [5.967, 8.426, 2.926], [5.993, 9.835, 0.974], [4.012, 5.664, 4.866], [4.022, 7.058, 6.879], [6.021, 8.421, 6.857], [5.988, 9.829, 4.895]]}}, "second_layer": {"material": "Si0.6875Ge0.1875Sn0.125", "cell": "one special quasirandom structure of 32 atoms", "unstrained_a_by_Vegards_law_A": 5.61, "mean_strain_in_plane_percent": 0.71, "strain_along_growth_axis_percent": -0.42, "mean_tensile_stress_in_plane_GPa": 1.6, "mean_bond_lengths_A": {"Ge–Ge": 2.435, "Ge–Sn": 2.59, "Si–Ge": 2.433, "Si–Si": 2.382, "Si–Sn": 2.546, "Sn–Sn": 2.711}, "band_gap_eV": {"HSE06": 0.877, "HSE06 with spin–orbit coupling": 0.827}, "HSE06_valleys_above_conduction_edge_eV": {"Δ": [0.04, 0.04, 0.0], "X": [0.1, 0.12, 0.03], "L": [0.45, 0.41, 0.57, 0.53], "Γ": [1.39]}, "splitting_of_top_two_valence_bands_from_its_parents_under_this_strain_eV": 0.065, "small_cells_own_highest_level_above_the_valence_edge_eV": 0.021, "structure_before_relaxing": {"cell_A": [[7.99, 0.0, 0.0], [0.0, 11.3, 0.0], [0.0, 0.0, 7.9]], "symbols": ["Ge", "Si", "Si", "Si", "Si", "Si", "Si", "Sn", "Si", "Ge", "Ge", "Si", "Sn", "Si", "Si", "Si", "Si", "Sn", "Si", "Ge", "Si", "Si", "Si", "Si", "Si", "Sn", "Ge", "Si", "Si", "Ge", "Si", "Si"], "positions_A": [[0.0, 0.0, 0.988], [0.0, 1.412, 2.962], [1.998, 2.825, 2.962], [1.998, 4.238, 0.988], [0.0, 0.0, 4.937], [0.0, 1.412, 6.912], [1.998, 2.825, 6.912], [1.998, 4.238, 4.937], [0.0, 5.65, 0.988], [0.0, 7.062, 2.962], [1.998, 8.475, 2.962], [1.998, 9.888, 0.988], [0.0, 5.65, 4.937], [0.0, 7.062, 6.912], [1.998, 8.475, 6.912], [1.998, 9.888, 4.937], [3.995, 0.0, 0.988], [3.995, 1.412, 2.962], [5.993, 2.825, 2.962], [5.993, 4.238, 0.988], [3.995, 0.0, 4.937], [3.995, 1.412, 6.912], [5.993, 2.825, 6.912], [5.993, 4.238, 4.937], [3.995, 5.65, 0.988], [3.995, 7.062, 2.962], [5.993, 8.475, 2.962], [5.993, 9.888, 0.988], [3.995, 5.65, 4.937], [3.995, 7.062, 6.912], [5.993, 8.475, 6.912], [5.993, 9.888, 4.937]]}, "structure_after_relaxing": {"cell_A": [[7.99, 0.0, 0.0], [0.0, 11.3, 0.0], [0.0, 0.0, 7.9]], "symbols": ["Ge", "Si", "Si", "Si", "Si", "Si", "Si", "Sn", "Si", "Ge", "Ge", "Si", "Sn", "Si", "Si", "Si", "Si", "Sn", "Si", "Ge", "Si", "Si", "Si", "Si", "Si", "Sn", "Ge", "Si", "Si", "Ge", "Si", "Si"], "positions_A": [[-0.025, 0.012, 0.963], [-0.023, 1.412, 2.968], [1.883, 2.797, 2.819], [1.955, 4.217, 0.929], [0.003, 0.037, 4.965], [-0.014, 1.407, 6.906], [1.994, 2.665, 7.033], [2.07, 4.134, 4.968], [0.023, 5.676, 0.925], [-0.009, 7.169, 2.826], [1.947, 8.62, 2.956], [2.005, 9.926, 0.929], [-0.105, 5.753, 4.979], [-0.005, 7.205, 7.04], [1.979, 8.496, 6.929], [1.963, 9.926, 5.005], [4.008, -0.11, 0.861], [4.001, 1.359, 2.931], [6.082, 2.869, 2.973], [6.028, 4.227, 0.945], [3.989, -0.086, 5.065], [4.004, 1.359, 6.947], [5.991, 2.739, 6.909], [5.935, 4.126, 4.983], [3.966, 5.529, 0.893], [4.014, 7.041, 2.956], [6.05, 8.643, 2.933], [5.98, 9.93, 0.927], [4.125, 5.598, 5.044], [4.018, 7.079, 6.934], [6.024, 8.514, 6.953], [6.026, 9.928, 5.004]]}}, "superlattice_before_relaxing": {"cell_A": [[7.99, 0.0, 0.0], [0.0, 11.3, 0.0], [0.0, 0.0, 31.454]], "symbols": ["Ge", "Ge", "Ge", "Si", "Ge", "Ge", "Ge", "Ge", "Si", "Ge", "Ge", "Ge", "Si", "Si", "Ge", "Ge", "Ge", "Ge", "Si", "Ge", "Ge", "Si", "Si", "Ge", "Si", "Si", "Si", "Ge", "Ge", "Ge", "Si", "Ge", "Ge", "Ge", "Ge", "Si", "Ge", "Ge", "Ge", "Ge", "Si", "Ge", "Ge", "Ge", "Si", "Si", "Ge", "Ge", "Ge", "Ge", "Si", "Ge", "Ge", "Si", "Si", "Ge", "Si", "Si", "Si", "Ge", "Ge", "Ge", "Si", "Ge", "Ge", "Si", "Si", "Si", "Si", "Si", "Si", "Sn", "Si", "Ge", "Ge", "Si", "Sn", "Si", "Si", "Si", "Si", "Sn", "Si", "Ge", "Si", "Si", "Si", "Si", "Si", "Sn", "Ge", "Si", "Si", "Ge", "Si", "Si", "Ge", "Si", "Si", "Si", "Si", "Si", "Si", "Sn", "Si", "Ge", "Ge", "Si", "Sn", "Si", "Si", "Si", "Si", "Sn", "Si", "Ge", "Si", "Si", "Si", "Si", "Si", "Sn", "Ge", "Si", "Si", "Ge", "Si", "Si"], "positions_A": [[7.974, 11.285, 0.983], [7.96, 1.449, 2.927], [1.988, 2.866, 2.905], [2.0, 4.305, 0.974], [7.977, 11.291, 4.888], [7.962, 1.446, 6.857], [2.025, 2.843, 6.879], [1.974, 4.286, 4.897], [0.01, 5.637, 0.951], [7.964, 7.035, 2.931], [2.026, 8.435, 2.931], [1.999, 9.896, 0.974], [7.974, 5.658, 4.921], [7.962, 7.033, 6.854], [1.966, 8.429, 6.852], [2.003, 9.891, 4.895], [4.014, 0.011, 0.948], [4.023, 1.455, 2.932], [5.999, 2.845, 2.93], [5.988, 4.252, 0.975], [4.01, 0.016, 4.923], [4.024, 1.453, 6.853], [5.968, 2.822, 6.855], [6.017, 4.227, 4.897], [3.984, 5.644, 1.002], [4.022, 7.055, 2.905], [5.967, 8.426, 2.926], [5.993, 9.835, 0.974], [4.012, 5.664, 4.866], [4.022, 7.058, 6.879], [6.021, 8.421, 6.857], [5.988, 9.829, 4.895], [7.974, 11.285, 8.81], [7.96, 1.449, 10.754], [1.988, 2.866, 10.732], [2.0, 4.305, 8.801], [7.977, 11.291, 12.715], [7.962, 1.446, 14.684], [2.025, 2.843, 14.706], [1.974, 4.286, 12.724], [0.01, 5.637, 8.778], [7.964, 7.035, 10.758], [2.026, 8.435, 10.758], [1.999, 9.896, 8.801], [7.974, 5.658, 12.748], [7.962, 7.033, 14.681], [1.966, 8.429, 14.679], [2.003, 9.891, 12.722], [4.014, 0.011, 8.775], [4.023, 1.455, 10.759], [5.999, 2.845, 10.757], [5.988, 4.252, 8.802], [4.01, 0.016, 12.75], [4.024, 1.453, 14.68], [5.968, 2.822, 14.682], [6.017, 4.227, 12.724], [3.984, 5.644, 8.829], [4.022, 7.055, 10.732], [5.967, 8.426, 10.753], [5.993, 9.835, 8.801], [4.012, 5.664, 12.693], [4.022, 7.058, 14.706], [6.021, 8.421, 14.684], [5.988, 9.829, 12.722], [7.966, 0.012, 16.617], [7.968, 1.412, 18.623], [1.883, 2.797, 18.473], [1.955, 4.217, 16.583], [0.003, 0.037, 20.619], [7.976, 1.407, 22.56], [1.994, 2.665, 22.688], [2.07, 4.134, 20.622], [0.023, 5.676, 16.579], [7.981, 7.169, 18.48], [1.947, 8.62, 18.611], [2.005, 9.926, 16.583], [7.886, 5.753, 20.633], [7.986, 7.205, 22.694], [1.979, 8.496, 22.583], [1.963, 9.926, 20.659], [4.008, 11.19, 16.515], [4.001, 1.359, 18.585], [6.082, 2.869, 18.627], [6.028, 4.227, 16.599], [3.989, 11.214, 20.719], [4.004, 1.359, 22.602], [5.991, 2.739, 22.563], [5.935, 4.126, 20.638], [3.966, 5.529, 16.548], [4.014, 7.041, 18.61], [6.05, 8.643, 18.587], [5.98, 9.93, 16.581], [4.125, 5.598, 20.699], [4.018, 7.079, 22.588], [6.024, 8.514, 22.607], [6.026, 9.928, 20.659], [7.966, 0.012, 24.517], [7.968, 1.412, 26.523], [1.883, 2.797, 26.373], [1.955, 4.217, 24.483], [0.003, 0.037, 28.519], [7.976, 1.407, 30.46], [1.994, 2.665, 30.588], [2.07, 4.134, 28.522], [0.023, 5.676, 24.479], [7.981, 7.169, 26.38], [1.947, 8.62, 26.511], [2.005, 9.926, 24.483], [7.886, 5.753, 28.533], [7.986, 7.205, 30.594], [1.979, 8.496, 30.483], [1.963, 9.926, 28.559], [4.008, 11.19, 24.415], [4.001, 1.359, 26.485], [6.082, 2.869, 26.527], [6.028, 4.227, 24.499], [3.989, 11.214, 28.619], [4.004, 1.359, 30.502], [5.991, 2.739, 30.463], [5.935, 4.126, 28.538], [3.966, 5.529, 24.448], [4.014, 7.041, 26.51], [6.05, 8.643, 26.487], [5.98, 9.93, 24.481], [4.125, 5.598, 28.599], [4.018, 7.079, 30.488], [6.024, 8.514, 30.507], [6.026, 9.928, 28.559]]}, "superlattice_after_relaxing": {"cell_A": [[7.99, 0.0, 0.0], [0.0, 11.3, 0.0], [0.0, 0.0, 31.454]], "symbols": ["Ge", "Ge", "Ge", "Si", "Ge", "Ge", "Ge", "Ge", "Si", "Ge", "Ge", "Ge", "Si", "Si", "Ge", "Ge", "Ge", "Ge", "Si", "Ge", "Ge", "Si", "Si", "Ge", "Si", "Si", "Si", "Ge", "Ge", "Ge", "Si", "Ge", "Ge", "Ge", "Ge", "Si", "Ge", "Ge", "Ge", "Ge", "Si", "Ge", "Ge", "Ge", "Si", "Si", "Ge", "Ge", "Ge", "Ge", "Si", "Ge", "Ge", "Si", "Si", "Ge", "Si", "Si", "Si", "Ge", "Ge", "Ge", "Si", "Ge", "Ge", "Si", "Si", "Si", "Si", "Si", "Si", "Sn", "Si", "Ge", "Ge", "Si", "Sn", "Si", "Si", "Si", "Si", "Sn", "Si", "Ge", "Si", "Si", "Si", "Si", "Si", "Sn", "Ge", "Si", "Si", "Ge", "Si", "Si", "Ge", "Si", "Si", "Si", "Si", "Si", "Si", "Sn", "Si", "Ge", "Ge", "Si", "Sn", "Si", "Si", "Si", "Si", "Sn", "Si", "Ge", "Si", "Si", "Si", "Si", "Si", "Sn", "Ge", "Si", "Si", "Ge", "Si", "Si"], "positions_A": [[7.973, 11.275, 0.929], [7.967, 1.447, 2.885], [1.985, 2.884, 2.909], [2.004, 4.27, 0.937], [7.975, 11.288, 4.857], [7.961, 1.436, 6.841], [2.026, 2.833, 6.877], [1.971, 4.285, 4.907], [0.022, 5.642, 0.959], [7.969, 7.007, 2.953], [2.024, 8.421, 2.898], [2.019, 9.884, 0.926], [7.975, 5.653, 4.943], [7.962, 7.034, 6.86], [1.967, 8.429, 6.841], [2.005, 9.886, 4.868], [4.019, 0.005, 1.002], [4.022, 1.479, 2.945], [6.008, 2.856, 2.901], [5.993, 4.251, 0.921], [4.014, 0.015, 4.918], [4.026, 1.444, 6.851], [5.968, 2.813, 6.846], [6.021, 4.221, 4.886], [3.981, 5.647, 0.97], [4.019, 7.034, 2.892], [5.972, 8.399, 2.919], [5.979, 9.851, 1.002], [4.012, 5.657, 4.86], [4.024, 7.054, 6.871], [6.022, 8.42, 6.856], [5.988, 9.816, 4.883], [7.972, 11.283, 8.806], [7.958, 1.44, 10.763], [1.987, 2.863, 10.728], [1.998, 4.297, 8.795], [7.972, 11.266, 12.724], [7.963, 1.438, 14.68], [2.011, 2.827, 14.68], [1.977, 4.289, 12.715], [0.011, 5.633, 8.773], [7.96, 7.027, 10.749], [2.026, 8.428, 10.766], [1.999, 9.892, 8.802], [7.971, 5.653, 12.732], [7.962, 7.034, 14.649], [1.953, 8.439, 14.741], [2.01, 9.878, 12.747], [4.015, 0.006, 8.771], [4.023, 1.453, 10.748], [5.998, 2.843, 10.763], [5.99, 4.244, 8.797], [4.011, 0.018, 12.736], [4.017, 1.435, 14.677], [5.976, 2.801, 14.697], [6.009, 4.223, 12.739], [3.983, 5.636, 8.817], [4.022, 7.049, 10.714], [5.964, 8.418, 10.752], [5.993, 9.831, 8.803], [4.01, 5.676, 12.681], [4.014, 7.046, 14.712], [6.026, 8.42, 14.719], [5.976, 9.81, 12.731], [7.966, 0.017, 16.667], [7.961, 1.411, 18.659], [1.886, 2.778, 18.466], [1.95, 4.25, 16.618], [0.003, 0.043, 20.647], [7.976, 1.419, 22.574], [1.993, 2.678, 22.689], [2.072, 4.135, 20.611], [0.011, 5.672, 16.57], [7.973, 7.201, 18.451], [1.95, 8.636, 18.639], [1.992, 9.942, 16.624], [7.886, 5.76, 20.606], [7.985, 7.202, 22.686], [1.976, 8.497, 22.592], [1.96, 9.932, 20.684], [4.006, 11.199, 16.459], [4.005, 1.336, 18.57], [6.076, 2.858, 18.658], [6.027, 4.226, 16.653], [3.985, 11.219, 20.727], [4.003, 1.371, 22.605], [5.991, 2.749, 22.573], [5.932, 4.132, 20.65], [3.97, 5.522, 16.576], [4.018, 7.06, 18.619], [6.041, 8.673, 18.591], [5.991, 9.914, 16.551], [4.125, 5.605, 20.703], [4.016, 7.083, 22.596], [6.023, 8.515, 22.608], [6.025, 9.94, 20.671], [7.966, 0.014, 24.52], [7.969, 1.418, 26.516], [1.884, 2.802, 26.376], [1.957, 4.225, 24.488], [0.008, 0.059, 28.511], [7.976, 1.414, 30.462], [2.008, 2.68, 30.618], [2.064, 4.131, 28.534], [0.022, 5.681, 24.482], [7.982, 7.174, 26.389], [1.948, 8.628, 26.501], [2.006, 9.931, 24.48], [7.888, 5.763, 28.556], [7.986, 7.207, 30.634], [1.991, 8.484, 30.427], [1.959, 9.936, 28.539], [4.008, 11.198, 24.418], [4.002, 1.364, 26.498], [6.086, 2.872, 26.522], [6.026, 4.234, 24.504], [3.989, 11.215, 28.638], [4.012, 1.378, 30.509], [5.984, 2.757, 30.45], [5.944, 4.129, 28.525], [3.966, 5.538, 24.46], [4.013, 7.044, 26.53], [6.049, 8.65, 26.488], [5.979, 9.933, 24.479], [4.126, 5.585, 28.614], [4.028, 7.091, 30.483], [6.02, 8.516, 30.476], [6.036, 9.945, 28.553]]}, "run_times": ["r²SCAN+rVV10 relaxation of a strained layer in VASP, 2 runs (32 atoms): 1,378 to 1,851 s each on 16 vCPUs (AMD EPYC, Intel Xeon).", "r²SCAN and HSE06 levels of a strained layer in VASP, 2 runs (32 atoms): 1,428 to 3,178 s each on 16 vCPUs (AMD EPYC).", "r²SCAN levels of a strained layer, without and with spin–orbit coupling, in VASP, 2 runs (32 atoms): 668 to 789 s each on 16 vCPUs (AMD EPYC, Intel Xeon).", "r²SCAN relaxation of the superlattice in VASP (128 atoms): 1,213 s on 60 vCPUs (AMD EPYC)."]}